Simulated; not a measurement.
{"formula": "NiGa2Se4", "space_group": "P-3m1", "property": "lattice thermal conductivity", "of": {"temperature_K": 300}, "method": {"name": "the phonons' Boltzmann equation with three-phonon, four-phonon and isotope scattering but none by spins, and wave-like tunnelling between branches, on forces from r²SCAN+rVV10", "program": "The DFT code, phono3py 4.13 and FourPhonon 1.3, with our own scripts for the force constants", "known_error": "In our test of r²SCAN+rVV10 near 300 K on 14 crystals of layers or chains, and none of molecules, it was typically a factor of 1.4 from the measured value, and mostly too high. None of those was a metal or a magnet, or held hydrogen."}, "notes": ["The conductivity is a mean over directions, for the perfect lattice as it is at 0 K, whether or not that survives to this temperature.", "The force constants were fitted to the forces in 28 randomly displaced supercells, with Born charges found by perturbation theory with PBEsol+U, on the crystal as relaxed in that, with a U of 6.2 eV on Ni.", "Across weak bonds the value is the least sure: in three layered crystals, other random supercells moved it by 11 to 24%, and the ratio of the best direction to the worst by up to 37%.", "The strongest bonds set the cubic forces' share, which says little of a loosely held atom.", "The carriers' medians are weighted by the heat that each mode carries, and that of the free path needn't be the product of the other two. These medians follow whichever modes still carry the heat, so more scattering can raise them.", "The carriers' speed along a direction is only its part that way, and the figures that name no direction are of the mean.", "Branches are counted from the lowest at each wavevector.", "The phonons' mesh has 1,805 wavevectors, and a listed mode's share of the heat is that of all its equivalent wavevectors together. The modes nearest Γ also stand for the longer waves that the mesh misses, so their shares, and those of the lowest frequencies, depend on the mesh.", "Tunnelling between branches is in the conductivity, and is left out of the shares of the heat and of the medians.", "The grains' walls are taken to scatter every phonon. The values by axis within one grain include tunnelling.", "The crystal is taken as perfectly ordered, and any mixing of its elements on one kind of site, as in a solid solution, would usually lower the conductivity, and greatly if their masses differ widely.", "An element's sites are numbered in the order in which the structure lists them.", "The heat capacity and the diffusivity too are the vibrations' alone.", "Wavevectors q are in the reciprocal axes of the conventional cell.", "The remaining notes are on the crystal's structure and ground state.", "Without a U, the gap in r²SCAN+rVV10 of a compound with moments on an open d shell can be several times too narrow.", "r²SCAN+rVV10 can choose the wrong magnetic order, or give one to a crystal that really has none."], "caution": "The crystal's structure or ground state is in some doubt; see the notes after the results.", "values": {"conductivity_W_per_m_K": 10, "conductivity_by_axis_W_per_m_K": {"a": 14, "b": 14, "c": 1.6}, "isotopically_pure_conductivity_W_per_m_K": 11, "conductivity_in_100_nm_grains_W_per_m_K": 5.9, "conductivity_by_axis_within_one_100_nm_grain_W_per_m_K": {"a": 8.6, "b": 8.6, "c": 0.61}, "frequency_below_which_heat_is_carried_in_100_nm_grains_cm-1": {"50%": 70, "90%": 117}, "percent_of_heat_by_the_lowest_three_branches_in_100_nm_grains": 48, "lattice_thermal_diffusivity_mm2_per_s": 5.9, "isochoric_heat_capacity_MJ_per_m3_K": 1.73, "heat_carriers": {"median_free_path_nm": 48, "median_speed_km_per_s": 2.1, "median_lifetime_ps": 21, "percent_of_heat_capacity_that_carries_half_the_heat": 2.8}, "heat_carriers_along_the_best_direction": {"median_speed_km_per_s": 1.8, "median_lifetime_ps": 21, "percent_of_heat_capacity_that_carries_half_the_heat": 2.0}, "heat_carriers_along_the_worst_direction": {"median_speed_km_per_s": 1.3, "median_lifetime_ps": 150, "percent_of_heat_capacity_that_carries_half_the_heat": 0.04}, "frequency_below_which_heat_is_carried_cm-1": {"50%": 58, "90%": 104}, "percent_of_heat_by_frequency_cm-1": {"0 to 20": 14, "20 to 40": 21, "40 to 60": 20, "60 to 80": 20, "80 to 100": 13, "100 to 120": 6, "120 to 140": 2, "over 140": 4}, "percent_of_heat_by_branch": {"1": 21, "2": 19, "3": 21, "4": 9, "5": 7, "6": 7, "7 to 21": 16}, "modes_that_carry_the_most_heat": [{"branch": 3, "at": "q = (1/19, 0, 0)", "equivalent_wavevectors": 6, "frequency_cm-1": 24, "speed_km_per_s": 4.3, "lifetime_ps": 140, "percent_of_heat": 4.1}, {"branch": 2, "at": "q = (1/19, 0, 0)", "equivalent_wavevectors": 6, "frequency_cm-1": 14, "speed_km_per_s": 2.6, "lifetime_ps": 290, "percent_of_heat": 3.2}, {"branch": 3, "at": "q = (1/19, 0, 1/5)", "equivalent_wavevectors": 6, "frequency_cm-1": 25, "speed_km_per_s": 3.9, "lifetime_ps": 110, "percent_of_heat": 2.4}, {"branch": 2, "at": "q = (0, 1/19, 1/5)", "equivalent_wavevectors": 6, "frequency_cm-1": 16, "speed_km_per_s": 2.4, "lifetime_ps": 260, "percent_of_heat": 2.1}, {"branch": 1, "at": "q = (1/19, 0, 0)", "equivalent_wavevectors": 6, "frequency_cm-1": 9, "speed_km_per_s": 1.9, "lifetime_ps": 290, "percent_of_heat": 1.6}, {"branch": 3, "at": "q = (0, 1/19, 1/5)", "equivalent_wavevectors": 6, "frequency_cm-1": 25, "speed_km_per_s": 3.9, "lifetime_ps": 73, "percent_of_heat": 1.6}, {"branch": 3, "at": "q = (1/19, 1/19, 1/5)", "equivalent_wavevectors": 12, "frequency_cm-1": 40, "speed_km_per_s": 3.5, "lifetime_ps": 48, "percent_of_heat": 1.4}, {"branch": 1, "at": "q = (0, 1/19, 1/5)", "equivalent_wavevectors": 6, "frequency_cm-1": 16, "speed_km_per_s": 2.0, "lifetime_ps": 190, "percent_of_heat": 1.2}], "heat_capacity_weighted_anharmonic_linewidth_percent_of_frequency": 0.92, "cubic_forces_at_classical_thermal_displacements_percent_of_harmonic": 18, "four_phonon_percent_of_heat_carrying_phonons_scattering": 5, "tunnelling_percent_of_conductivity": 1}, "structure": {"cell": {"a": 3.787, "c": 12.687}, "sites": [["Ni", "1a", 0, 0, 0], ["Ga", "2d", "1/3", "2/3", 0.2818], ["Se", "2d", "1/3", "2/3", 0.0977], ["Se", "2d", "1/3", "2/3", 0.6296]], "relaxed_in": "r²SCAN+rVV10", "starting_structure": "a calculated one, made by putting other elements into a structure from the Materials Project or the Crystallography Open Database and relaxing it with the learned potential PET-OMat"}, "ground_state": {"method": "r²SCAN+rVV10", "program": "dft", "energy_above_hull_meV_per_atom": 0, "magnetic_order": "antiferromagnetic"}, "notes_on_the_results": {"notes": ["The forces are those of the antiferromagnetic state that was calculated, at 0 K. Its spins then have less symmetry than the crystal, so the fit averages the force constants over their domains, and misses the harmonic forces by 2.8%. Heat that the spins carry is left out, and so is their scattering of phonons. That scattering would lower the lattice's part, above all where the spins are disordered. In our test at 300 K, MnF₂, MnO and MnTe, and NiO and Fe₂O₃ with a U, came out at 0.7 to 1.4 times their measured conductivities, but Cr₂O₃ at 3.4 times.", "The conductivity would be 6% higher without four-phonon scattering, and 6% lower in the relaxation-time approximation.", "Our own correction for the longest sound waves, which phono3py's mesh samples poorly, gives 8% of the conductivity.", "By the fitted force constants, the lowest optical mode at Γ is 36 cm⁻¹, moving the atoms mostly perpendicular to c, with 53% of its kinetic energy on Se (51% on Se2) and 47% on Ga; and the lowest mode of the waves that double the cell, at A, is 14 cm⁻¹, moving the atoms mostly perpendicular to c, with 62% of its kinetic energy on Se (36% on Se1 and 26% on Se2), 24% on Ga and 14% on Ni. Under 40 cm⁻¹ the fit can be off by tens of cm⁻¹, and can hide a weak instability. A mode can be low because its atoms are heavy, so these shares needn't show which atom is held most loosely.", "A separate calculation of its harmonic spectrum, by frozen waves, found no imaginary mode at its own wavevectors.", "The remaining notes are on the crystal's structure and ground state.", "A non-collinear magnetic order, of which none was calculated, is likely to be lower.", "In its magnetic order, a distortion shifts atoms by up to 0.05 Å, which is averaged out in the structure that is given."]}, "run_times": {"this_property": ["Drawing of randomly displaced supercells: 1 s on 4 vCPUs (Intel Xeon).", "r²SCAN+rVV10 single point, 32 runs (spin-polarised): from 46 s (84 atoms, 3 k-points) to 4.0 min (140 atoms, 2×2×2 k-mesh) on 16 vCPUs (AMD EPYC), summing to 62 min.", "PBEsol+U single point, 2 runs (28 atoms, spin-polarised): 11 s (18 k-points) and 53 s (96 k-points) on 16 vCPUs (AMD EPYC).", "PBEsol+U relaxation, 2 runs (28 atoms, spin-polarised): 36 s (72 k-points, 2 steps) and 63 s (36 k-points, 8 steps) on 16 vCPUs (AMD EPYC).", "PBEsol+U single point with band energies, 3 runs (28 atoms, 72 k-points, spin-polarised): from 62 s (bands at 30 k-points) to 1.7 min (bands at 101 k-points) on 16 vCPUs (AMD EPYC), summing to 4.0 min.", "PBEsol+U DFPT permittivity and Born charges with their ground state (28 atoms, 72 k-points, further k-points of its own for the field's response, spin-polarised): 18 min on 16 vCPUs (AMD EPYC).", "phono3py and FourPhonon, phonon Boltzmann transport with three-phonon scattering and randomly sampled four-phonon processes, after a fit of force constants to given forces (7 atoms, 1,805 three-phonon q-points): 4.0 min on 16 vCPUs (AMD EPYC).", "Together these used 24 vCPU-hours."]}}